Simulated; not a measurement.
{"formula": "TiTa2Ru", "space_group": "I4/mmm", "property": "electric field gradients and quadrupole couplings", "method": {"name": "r²SCAN", "program": "dft", "known_error": "In our tests on 74 crystals, 83 quadrupole couplings of various elements lay typically 10% from the measured ones, and within 25% four times in five, though small ones can be far off."}, "notes": ["The gradients are for atoms at rest. Vzz is the tensor's principal value of largest size. A coupling is the size of eQVzz/h, for the isotope's tabulated quadrupole moment Q (Stone, IAEA, INDC(NDS)-0833, 2021). A site's number counts its element's sites in the structure's order.", "Spin–orbit coupling is left out, which can move the gradients at and beside Ta. In our tests it moved some heavy elements' by next to nothing, and Bi's in Bi₂Se₃ by over half."], "caution": "Some of these results are doubtful; see the notes after them.", "values": {"sites": {"Ti": {"Vzz_1e21_V_per_m2": 0.13, "asymmetry": 0.0, "Vzz_axis": "along c", "isotope": "49Ti", "quadrupole_coupling_size_MHz": 0.781, "highest_NQR_line_MHz": 0.167}, "Ta1": {"Vzz_1e21_V_per_m2": 18.8, "asymmetry": 0.65, "isotope": "181Ta", "quadrupole_coupling_size_MHz": 1445, "highest_NQR_line_MHz": 296}, "Ta2": {"Vzz_1e21_V_per_m2": 3.65, "asymmetry": 0.0, "isotope": "181Ta", "quadrupole_coupling_size_MHz": 280, "highest_NQR_line_MHz": 60.0}, "Ru": {"Vzz_1e21_V_per_m2": -4.43, "asymmetry": 0.0, "isotope": "101Ru", "quadrupole_coupling_size_MHz": 49.2, "highest_NQR_line_MHz": 14.8}}}, "structure": {"cell": {"a": 4.438, "c": 13.303}, "sites": [["Ti", "4e", 0, 0, 0.1341], ["Ta", "4c", 0, 0.5, 0], ["Ta", "4e", 0, 0, 0.3684], ["Ru", "4d", 0, 0.5, 0.25]], "relaxed_in": "r²SCAN", "starting_structure": "a calculated one from the Alexandria database"}, "ground_state": {"method": "r²SCAN", "program": "dft", "energy_above_hull_meV_per_atom": 58, "magnetic_order": "none"}, "notes_on_the_results": {"notes": ["At Ti, a coarser mesh of k-points changes the gradient by 6%.", "At Ta1, Ta2 and Ru, a coarser mesh of k-points may change the gradient by up to a quarter, or by 0.04 × 10²¹ V/m² where it is small."]}, "run_times": {"this_property": ["r²SCAN single point with electric field gradients (8 atoms, 3,087 k-points): 14 s on 16 vCPUs (AMD EPYC).", "r²SCAN single point with electric field gradients (8 atoms, 1,600 k-points): 22 s on 4 vCPUs (AMD EPYC).", "Together these used 5.2 vCPU-minutes."]}}